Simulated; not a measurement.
{"series": "an adatom's exchange into the top layer, as the crystal changes (dopant: Si; its sublattice: cation sites; face: (110); cover: none)", "what_changes": "the crystal", "about": "These values are gathered from the members' own records, and the series may have further members that aren't given here. A pair of members is compared in the methods that have both. The methods disagree on it if two put it in opposite orders, each by more than any stated margin, and it's otherwise too close to tell if one is within that margin. Signs are counted likewise. A percentage is null where the mean size is within the margin. Agreement between methods doesn't show that they're right.", "quantities": [{"quantity": "the barrier from the lowest earlier minimum on the surface to the saddle, in eV"}, {"quantity": "the largest rise on the whole way from the reactants to the products, any desorption included, in eV"}, {"quantity": "the reaction energy, in eV", "methods_and_checks": ["Plane-wave PAW DFT on slabs in the DFT code, with no zero-point terms. A learned potential proposed the structures, r²SCAN+rVV10 converged them, and any other method is a single point on those. This sort of step hasn't been checked against measurements. Where 17 of our saddles' energies from the gas were set against experiments, mostly for small molecules on silicon and metals, r²SCAN+rVV10 was off by 0.38 eV on average (70% of their mean size), and too low in 16. On the same structures the error was 0.30 eV (55%) in rev-vdW-DF2, 0.28 eV (51%) in RPBE. RPBE has no dispersion term, so can put a state that dispersion binds, as it does a large adsorbed molecule, far too high. The methods' agreement is therefore also counted without it."], "members": [{"member": "AlAs", "note": "Its own record lists a doubt. ", "r²SCAN+rVV10": 0.01, "HSE06-D3(BJ)": -0.01, "rev-vdW-DF2": -0.12, "RPBE": -0.12}, {"member": "GaAs", "note": "In RPBE another of its products lies lower. ", "r²SCAN+rVV10": -0.8, "HSE06-D3(BJ)": -0.82, "rev-vdW-DF2": -0.93, "RPBE": -0.96}, {"member": "GaP", "note": "In RPBE another of its products lies lower. ", "r²SCAN+rVV10": -0.96, "HSE06-D3(BJ)": -0.99, "rev-vdW-DF2": -1.1, "RPBE": -1.12}, {"member": "GaSb", "r²SCAN+rVV10": -0.68, "HSE06-D3(BJ)": -0.71, "rev-vdW-DF2": -0.76, "RPBE": -0.8}, {"member": "InAs", "r²SCAN+rVV10": -1.04, "HSE06-D3(BJ)": -1.14, "rev-vdW-DF2": -1.29, "RPBE": -1.39}, {"member": "InP", "r²SCAN+rVV10": -1.24, "HSE06-D3(BJ)": -1.22, "rev-vdW-DF2": -1.41, "RPBE": -1.45}], "agreement": {"margin": 0.03, "all methods but RPBE": {"on_each_member's_sign": {"agree": 5, "disagree": 0, "too_close_to_tell": 1}, "on_each_pair's_order": {"agree": 15, "disagree": 0}}, "all methods": {"on_each_member's_sign": {"agree": 5, "disagree": 0, "too_close_to_tell": 1}, "on_each_pair's_order": {"agree": 15, "disagree": 0}}, "HSE06-D3(BJ) against r²SCAN+rVV10": {"on_each_member's_sign": {"agree": 5, "disagree": 0, "too_close_to_tell": 1}, "on_each_pair's_order": {"agree": 15, "disagree": 0}, "mean_difference": -0.03, "mean_absolute_difference_as_percent_of_the_mean_size": 4.7, "mean_absolute_difference_in_changes_between_members_as_percent_of_their_mean_size": 8.5}, "rev-vdW-DF2 against r²SCAN+rVV10": {"on_each_member's_sign": {"agree": 5, "disagree": 0, "too_close_to_tell": 1}, "on_each_pair's_order": {"agree": 15, "disagree": 0}, "mean_difference": -0.15, "mean_absolute_difference_as_percent_of_the_mean_size": 19.0, "mean_absolute_difference_in_changes_between_members_as_percent_of_their_mean_size": 13.1}, "RPBE against r²SCAN+rVV10": {"on_each_member's_sign": {"agree": 5, "disagree": 0, "too_close_to_tell": 1}, "on_each_pair's_order": {"agree": 15, "disagree": 0}, "mean_difference": -0.188, "mean_absolute_difference_as_percent_of_the_mean_size": 23.9, "mean_absolute_difference_in_changes_between_members_as_percent_of_their_mean_size": 18.6}}}]}